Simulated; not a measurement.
{"formula": "CsUWO6", "space_group": "Imma", "property": "band gap", "method": {"name": "HSE06, without phonons or spin–orbit coupling", "program": "dft", "known_error": "We have no test on such magnets, and in our tests on four magnetic dioxides of actinides HSE06 missed the measured gap by 0.3 eV on average."}, "notes": ["Whether the gap is direct is judged in the zone of the magnetic cell, which is twice as large as the crystal's primitive cell and folds its bands.", "Spin–orbit coupling, which is left out, splits a partly filled f shell, and may change this gap markedly.", "The remaining notes are on the crystal's structure and ground state.", "The ground state's moments on uranium are the spins alone, without the orbital moments that spin–orbit coupling brings. The real moments on uranium, and their order, may be quite different, or they may vanish.", "r²SCAN+U can choose the wrong magnetic order, or give one to a crystal that really has none."], "caution": "The crystal's structure or ground state is in some doubt; see the notes after the results.", "structure": {"cell": {"a": 7.43, "b": 7.823, "c": 10.841}, "sites": [["Cs", "4e", 0, 0.25, 0.6166], ["U", "4a", 0, 0, 0], ["W", "4c", 0.25, 0.25, 0.25], ["O", "4e", 0, 0.25, 0.295], ["O", "4e", 0, 0.25, 0.9242], ["O", "16j", 0.2052, 0.0768, 0.13]], "relaxed_in": "r²SCAN+U (U = 1 eV on uranium and 3 eV on W)", "starting_structure": "a calculated one from the Alexandria database"}, "values": {"band_gap_eV": 2.49, "gap_type": "direct", "least_direct_gap_eV": 2.49, "band_gap_with_spin_orbit_eV": null, "sizes_of_the_largest_moments_within_atomic_spheres_μB": {"U": 0.88}}, "ground_state": {"method": "r²SCAN+U", "program": "dft", "energy_above_hull_meV_per_atom": 0, "band_gap_eV": 1.53, "band_gap_with_spin_orbit_eV": 1.28, "magnetic_order": "antiferromagnetic"}, "notes_on_the_results": {"notes": ["HSE06 with spin–orbit coupling isn't set up here for magnets. The change that the coupling makes in r²SCAN+U would leave a gap of 2.24 eV, but what it does to this partly filled shell there needn't hold in HSE06.", "The remaining notes are on the crystal's structure and ground state.", "The ground state's band edges weren't searched for again with spin–orbit coupling, so its gap with that may be too wide."]}, "run_times": {"this_property": ["HSE06 single point with band energies, 2 runs (36 atoms, 18 k-points, bands at 7 k-points, spin-polarised): 11 to 15 min each on 32 vCPUs (Intel Xeon).", "PBEsol+U single point, 2 runs (36 atoms, 4 k-points, spin-polarised): 30 to 36 s each on 4 vCPUs (Intel Xeon).", "PBEsol+U search for the lowest filling of the orbitals (36 atoms, 4 k-points, spin-polarised, light settings): 7.0 min on 4 vCPUs (Intel Xeon).", "Together these used 15 vCPU-hours."]}}